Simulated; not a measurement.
{"formula": "CaAgSnTe3", "space_group": "P2_1/m", "property": "electric field gradients and quadrupole couplings", "method": {"name": "r²SCAN+rVV10", "program": "dft", "known_error": "In our tests on 74 crystals, 83 quadrupole couplings of various elements lay typically 10% from the measured ones, and within 25% four times in five, though small ones can be far off."}, "notes": ["The gradients are for atoms at rest. Vzz is the tensor's principal value of largest size. A coupling is the size of eQVzz/h, for the isotope's tabulated quadrupole moment Q (Stone, IAEA, INDC(NDS)-0833, 2021). A site's number counts its element's sites in the structure's order.", "Spin–orbit coupling is left out, which can move the gradients at and beside Sn and Te. In our tests it moved some heavy elements' by next to nothing, and Bi's in Bi₂Se₃ by over half."], "caution": "Some of these results are doubtful; see the notes after them.", "values": {"sites": {"Ag": {"Vzz_1e21_V_per_m2": 2.29, "asymmetry": 0.61}, "Ca": {"Vzz_1e21_V_per_m2": -0.52, "asymmetry": 0.93, "Vzz_axis": "along b", "isotope": "43Ca", "quadrupole_coupling_size_MHz": 0.514, "highest_NQR_line_MHz": 0.1}, "Sn": {"Vzz_1e21_V_per_m2": -6.23, "asymmetry": 0.24}, "Te1": {"Vzz_1e21_V_per_m2": -10.8, "asymmetry": 0.12}, "Te2": {"Vzz_1e21_V_per_m2": 22.2, "asymmetry": 0.16}, "Te3": {"Vzz_1e21_V_per_m2": -16.7, "asymmetry": 0.31}}}, "structure": {"cell": {"a": 8.769, "b": 4.373, "c": 9.402, "beta": 102.02}, "sites": [["Ag", "2e", 0.0729, 0.25, 0.0752], ["Ca", "2e", 0.1694, 0.25, 0.7449], ["Sn", "2e", 0.6605, 0.25, 0.6494], ["Te", "2e", 0.1038, 0.25, 0.3822], ["Te", "2e", 0.5842, 0.25, 0.3218], ["Te", "2e", 0.7344, 0.25, 0.9816]], "relaxed_in": "r²SCAN+rVV10", "starting_structure": "a calculated one from the Alexandria database"}, "ground_state": {"method": "r²SCAN+rVV10", "program": "dft", "energy_above_hull_meV_per_atom": 111, "magnetic_order": "none"}, "notes_on_the_results": {"notes": ["At Ag, Sn, Te1, Te2 and Te3, a coarser mesh of k-points may change the gradient by up to a quarter, or by 0.04 × 10²¹ V/m² where it is small.", "Where the asymmetry is near 1, Vzz's sign and axis say little."]}, "run_times": {"this_property": ["r²SCAN+rVV10 single point with electric field gradients, 2 runs (12 atoms): 26 s (252 k-points) and 48 s (560 k-points) on 16 vCPUs (Intel Xeon)."]}}